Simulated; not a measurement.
{"formula": "PrSbTe", "space_group": "P4/nmm", "property": "optical response and colour of a metal", "method": {"name": "r²SCAN+rVV10", "program": "our DFT code", "known_error": "In our tests on 21 metals, its reflectance near 633 nm missed the measured one by 4 percentage points in the median, but by 19 to 28 in copper, TiN and AuAl₂, and in an earlier test by 38 in VN."}, "notes": ["The spectrum is that of independent particles, without local fields or spin–orbit coupling. The free electrons' damping isn't calculated, but taken as 0.1 eV. The transitions between bands are smeared by 0.1 eV, and their lifetimes, which would smooth peaks and dips, are left out.", "A reflectance is a flat surface's at normal incidence, and the colour is that of its mirror reflection in daylight. They and ε are means over polarisations. The film is free-standing and has that mean ε, and the sunlight is AM1.5G. The sphere is far smaller than the wavelength, and a value for a range is a mean over photon energy. The dip is the lowest clear local minimum from 390 to 750 nm, and its place is only rough.", "The 4f electrons of Pr are held in the core, so every transition from or to them is missing.", "The lowest plasmon is taken as the first energy at which ε₁ rises through zero with an ε₂ under 2, or under 5 if that zero is sharp. The strongest peak of energy loss can lie far higher. Over 8 eV ε₁ often grazes zero, so the plasmon can be many eV wide, and another zero could have counted. Its energy hasn't been tested against measurement.", "The remaining notes are on the crystal's structure and ground state.", "Pr is calculated as trivalent, with its 4f electrons held in the core, so their moment and levels are left out. Its PAW file is pslibrary's, regenerated with an added f projector that was set by agreement with VASP.", "The ground state's values with spin–orbit coupling are our DFT code's without it, plus the changes that VASP finds in r²SCAN, since our DFT code can't add it with our PAW files that hold 4f electrons in the core."], "values": {"unscreened_plasma_energy_of_free_electrons_eV": 4.2, "least_unscreened_plasma_energy_over_polarisations_eV": 1.07, "polarisation_of_plasmon_and_onset": "across c", "lowest_plasmon_eV": 15.53, "interband_onset_eV": null, "reflectance_percent": {"450 nm": 40, "550 nm": 28, "633 nm": 34, "650 nm": 36}, "permittivity_at_633_nm": {"ε1": 3.7, "ε2": 5.5}, "dip_in_reflectance": {"wavelength_nm": 570, "reflectance_percent": 27}, "interband_ε2": {"0.5 eV": 6.8, "0.75 eV": 8.4, "1 eV": 13, "1.25 eV": 14, "1.5 eV": 7.3, "2 eV": 5.2, "3 eV": 11, "5 eV": 13}, "colour_CIELAB": {"L*": 62, "a*": 6, "b*": -12, "C*": 14}, "sunlight_absorbed_by_an_opaque_piece_percent": 52, "daylight_through_a_10_nm_film_percent": 54, "width_of_hyperbolic_range_eV": 0.42, "absorption_of_a_small_sphere_in_water_um2_per_um3": {"400 to 700 nm": 14, "700 to 1350 nm": 8.0}, "mean_interband_ε2_from_800_to_2500_nm": 10}, "structure": {"origin_choice": 2, "cell": {"a": 4.341, "c": 9.627}, "sites": [["Pr", "2c", 0.25, 0.25, 0.2758], ["Sb", "2a", 0.75, 0.25, 0], ["Te", "2c", 0.25, 0.25, 0.6233]], "relaxed_in": "r²SCAN+rVV10", "starting_structure": "a calculated one from the Materials Project"}, "ground_state": {"method": "r²SCAN+rVV10", "program": "our DFT code", "energy_above_hull_meV_per_atom": 0, "magnetic_order_without_4f_moments": "none"}, "notes_on_the_results": {"notes": ["The free electrons' plasma energy is 4.20 eV (5.1 across c and 1.1 along c). The plasmon is given for light polarised across c, where the crystal conducts best. That polarisation's ε₁ first rises through zero at 1.98 eV, but with an ε₂ of 5.2 that is too damped to count as a plasmon. The lowest zero that is sharp, or has little loss, is the plasmon at 15.53 eV.", "Up to 8 eV, the mean ε₂ of the transitions between bands has local peaks of 15 at 1.2 eV and 14 at 4.8 eV. For light polarised across c, the ε₂ of the transitions between bands is already over 1 at 0.3 eV, the lowest energy that is looked at, so no onset is given. A clear window, in which it stays under 1 just above the plasmon, is looked for only where the plasmon lies under 5 eV.", "At 633 nm, by axis, ε is −0.37 + 5.3i across c and 12 + 6.0i along c.", "Between 0.5 and 5 eV, a small sphere of it in water absorbs with its most prominent peak at 1.81 eV, where its cross-section for each volume is 23 μm² per μm³ and ε is −2.6 + 5.8i for the polarisation that absorbs most. By 5 eV that cross-section has risen further, to 39. The sphere's plasmon needs ε₁ near −3.5 and a small ε₂.", "From 0.51 eV to 0.93 eV the crystal is hyperbolic: ε₁ is negative for one polarisation and positive for another, and in both larger in size than ε₂. The loss matters least at 0.64 eV, where ε is −58 + 21i across c and 9.2 + 3.2i along c. Its lower end is set by the positive ε₁, and just beyond it ε is 6.2 + 6.5i along c. Its upper end is set by the negative ε₁, and just beyond it ε is −16 + 17i across c. The next widest such range is from 1.32 to 1.62 eV."]}, "run_times": {"this_property": ["Our DFT code, r²SCAN+rVV10 single point with independent-particle optics (6 atoms, 192 k-points, 60 empty bands): 9.6 min on 4 vCPUs (AMD EPYC)."]}}